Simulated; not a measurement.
{"formula": "ZnRhF5", "space_group": "C2/c", "property": "point defect", "of": {"defect": "Ni on Rh's site"}, "method": {"name": "r²SCAN supercell at one k-point, searched from several starting structures in PBEsol, corrected for its size, and set against HSE06's band edges", "program": "VASP 6.6.1, with our DFT code for the band edges and the permittivity, and pydefect 0.10.1 for the correction", "known_error": "Twenty-nine levels of Ti to Cu, nearly all in tetrahedral semiconductors, were 0.2 eV from measured ones on average, but both in gaps of over 3.5 eV were 0.8 too high; formation energies were 0.5 eV off for Schottky and Frenkel pairs, nearly all in halides, and a like calculation of neutral oxygen vacancies was 0.8 eV off."}, "notes": ["Charges from +1 to −3 were calculated, in a supercell of 70 atoms whose images lie 9.7 Å apart. There, at one mean-value k-point, away from Γ, VASP relaxed 27 defect structures with PBEsol, and then, with r²SCAN, the best at each charge that the defect held. A relaxation stops, often at its first step in the second functional, once it is predicted to gain under 4 meV more in the first or 8 meV in the second, and that gain is counted. One that runs out of steps may have up to 50 meV left. The size correction (after Kumagai and Oba) uses a static permittivity of 5.1 to 12.5 by axis.", "Only the nearest neighbours are listed, so longer bonds may be left out. In such a compound of Rh, HSE06's gap may be too wide as well as too narrow, and the levels' depths err with it. The edges' error also passes into the formation energies of charged states, and of those with a shallow or localised carrier.", "The remaining notes are on the crystal's structure and ground state.", "In our tests on compounds of Rh, Ir, Pd, Pt or Au with oxygen or a halogen, the gap in r²SCAN was typically 30 to 50% narrower than HSE06's, which may itself be too wide."], "caution": "Some of these results are doubtful; see the notes after them.", "structure": {"cell": {"a": 8.333, "b": 6.293, "c": 7.351, "beta": 114.21}, "sites": [["Zn", "4e", 0, 0.4811, 0.25], ["Rh", "4a", 0, 0, 0], ["F", "4e", 0, 0.1179, 0.25], ["F", "8f", -0.035, 0.3059, 0.5337], ["F", "8f", 0.2482, 0.5662, 0.8546]], "relaxed_in": "r²SCAN", "starting_structure": "a calculated one from the Alexandria database"}, "values": {"host_band_gap_eV": 3.23, "stable_charges": [0, -1], "further_charges_may_be_stable": true, "transition_levels": [{"charges": "0/-1", "above_valence_band_eV": null, "below_conduction_band_eV": null}], "formation_energy_with_fermi_level_at_valence_band_top_eV": {"0": null, "-1": 1.19}, "formation_energy_with_fermi_level_in_mid_gap_eV": -0.43, "growth_for_these_energies": {"favours_the_defect": "most", "chemical_potentials_from_elements_at_0_K_eV": {"Ni": -3.82, "Rh": -2.82}, "in_equilibrium_with": ["the phases into which the crystal would decompose, in its place", "solid RhF₃ from the Materials Project", "solid NiRhF₆ from the Materials Project"]}, "unpaired_electrons": {"-1": 2}}, "ground_state": {"method": "r²SCAN", "program": "our DFT code", "energy_above_hull_meV_per_atom": 71, "magnetic_order": "none"}, "notes_on_the_results": {"notes": ["Aligned by the mean electrostatic potential, HSE06's valence-band top lies 1.28 eV below r²SCAN's, and its conduction-band bottom 0.65 eV above r²SCAN's, whose gap is 1.29 eV with the supercell's settings. Unless it is said below, a deep level stays put while those edges move, so its depth changes by that edge's shift.", "The level (0/−1) isn't given: a further hole may well be held like the one before it, but this method can't show how deeply. It isn't known whether the defect can turn positive.", "At a charge of −1, with two unpaired electrons and 88% of the atoms' spin on one Ni, it has 6 F at 1.94 to 2.00 Å, where Rh had 6 F at 1.98 Å.", "These energies put the crystal 71 meV per atom above its competing phases of other formulas, so it is taken as level with them, which narrows the chemical potentials' range or fixes them.", "At a charge of +1 at least one starting structure didn't settle, or rearranged the whole cell, and is left out. Where Ni has a partly filled d or f shell, its levels are less sure, since r²SCAN misplaces such a shell. At a charge of +1 a state with four unpaired electrons lay lowest in PBEsol, but had some of its charge in a band. So the one that was kept, with no unpaired electrons, may be an excited state, and that charge more stable than it seems.", "These numbers aren't settled, and are only for information. With the Fermi level at the valence-band top, the formation energy came out at 0.94 eV or less at a charge of 0. A bound isn't a run's energy, but that of the next charge with a weakly bound carrier added.", "With the Fermi level at the valence-band top, the formation energy is 2.38 eV at a charge of +1. By these runs that charge is never stable, and in a larger cell the defect may not keep it.", "F₂ is taken as no richer than at 1000 K and 1 bar, and all else is at 0 K. With the Fermi level less than 2.04 eV below the conduction-band bottom its energy is below zero, so it would form until it had pushed the Fermi level back. No growth is in equilibrium with so unstable a crystal. Its own atoms' chemical potentials are on average 0.07 eV higher than those that are used, and one element's may be many times that, which would shift the formation energies, but not the levels.", "The remaining notes are on the crystal's structure and ground state.", "The crystal's relaxation moved far from the starting structure."]}, "run_times": {"this_property": ["Our DFT code, r²SCAN single point (14 atoms, 63 k-points): 5 s on 4 vCPUs (AMD EPYC).", "Our DFT code, HSE06 single point with band energies (14 atoms, 98 k-points, bands at 2 k-points): 72 s on 16 vCPUs (Intel Xeon).", "Our DFT code, r²SCAN single point with band energies (14 atoms, 128 k-points, bands at 4 k-points): 7 s on 4 vCPUs (AMD EPYC).", "Our DFT code, r²SCAN DFPT Γ-point phonons, permittivity and Born charges with their ground state (14 atoms, 147 k-points, further k-points of its own for the field's response): 86 s on 16 vCPUs (Intel Xeon).", "pydefect, finite-size charge corrections, 26 runs: 2 to 3 s each on 4 vCPUs, summing to 64 s.", "Its runs, timed or not, include those on the perfect crystal, and any on an element, but not those behind its hull of competing phases."]}}